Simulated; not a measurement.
{"material": "A free film of cubic (Fm-3m) HfO2 with (100) faces, 5 layers of cations thick, at its crystal's own lattice, bare", "series": ["A free film of HfO2 with faces that come from the fluorite cube's {100}, 5 layers of cations thick, at its crystal's own lattice, bare. What changes is the phase and its face.", "A free film of cubic (Fm-3m) HfO2 with (100) faces, at its crystal's own lattice, bare. What changes is the thickness.", "A free film of a compound in the phase cubic (Fm-3m) with (100) faces, 5 layers of cations thick, at its crystal's own lattice, bare. What changes is the compound."], "method": "Plane-wave PAW DFT in VASP 6.6.1, with static nuclei and a 600 eV cutoff, on a neutral periodic film of Hf10O20 with 14 Å of vacuum and a dipole correction. It was cut from the crystal's r²SCAN+rVV10 structure (indexed on a cell of 5.040, 5.040 and 5.040 Å at 90.0°, 90.0° and 90.0°), with a face of 5.040 × 5.040 Å at 90.0°. Energies are on a 2×2 k-mesh that is shifted off Γ. Levels are on a 2×2 one with Γ, which can miss a band's edge, and so are HSE06's energies, as differences from r²SCAN+rVV10's. One-shot HSE06 is HSE06's energy and levels on r²SCAN+rVV10's orbitals, without self-consistency. There is no vibrational energy, substrate or electrode. The learned potential PET-MAD, with an electrostatic term of ours, relaxed 169 arrangements of a face on 1 cut between the layers of cations, with the inside held, and then 27 whole films. It also relaxed 4 starts made from the forms that like films take at another thickness or strain, in a smaller cell or in a like compound. With steps from PET-MAD, r²SCAN+rVV10 relaxed 4 structures, and this is the lowest that keeps the phase. The others ended +0.61, -1.58 and -2.10 eV from it. No larger cell was searched, and no other phase unless this film or a like one fell into it. It was held to the symmetry that it was cut with. The other functionals' values are single points on that structure and on its crystal's. By our own marks, a film keeps its phase if at most a twentieth of its middle layers' bonds break, as few are new, and as vectors they lie within 0.11 Å of the crystal's on average. A bond that moves by over 1.2 Å counts as broken.", "known_errors": ["r²SCAN+rVV10's bare surface energies, as means over Wulff shapes, against 17 measured on oxides, nearly all by calorimetry on powders: 28% off on average (our mark is 25%), and 7 are too large in size; the changes between them are 79% off (mark 50%), and 37 of 49 go the right way. This missed our marks. The measurements disagree too: monoclinic ZrO2 has 3.45 J/m² by its heat of solution (Radha et al., 2009), and 1.93 by that of adsorbing water (Drazin and Castro, 2015).", "r²SCAN+rVV10's shifts of the outer atoms, against 18 from diffraction on TiO2, Al2O3, MgO and ZnO: 64% off on average (our mark is 40%), and 12 are too large in size; 16 of 18 have the right sign. This missed our marks.", "The crystals' ionisation energies in HSE06, one-shot or self-consistent, against 9 from photoemission on oxides and GaN: 7% off on average (our mark is 10%), and 3 are too large in size; the changes between them are 71% off (mark 50%), and 24 of 27 go the right way. This missed our marks.", "A search with twice the effort, from another seed, found a lower form, by over 0.02 J/m², in 0 of 40 bare films that keep their phase. The largest gain was 0.00 J/m², or 0% of their mean surface energy.", "The records give the forms so found, but a film with no such start may have missed as much.", "In PBEsol, Quantum ESPRESSO's energies for each area differ from VASP's by 1.1% on average, in 82 of our bare films.", "On average over the 348 of our bare HfO2 films that had both, one-shot HSE06 differs from self-consistent HSE06 by 0.3% in the energy for each area, +0.05 eV (+0.6%) in the ionisation energy and +0.13 eV (+2.5%) in the gap.", "Another code, our DFT code, with its own PAW files, puts the polar, antipolar and tetragonal crystals' r²SCAN+rVV10 energies over the monoclinic's within 2.1 meV per cation of VASP's, and within 3.5%."], "thickness_at_the_crystal's_density_nm": 1.26, "r²SCAN+rVV10_phase": "Of the 32 bonds that its middle has as cut, it has broken 0, and it has made 0 new. As vectors they lie 0.10 Å from the crystal's. The coordination there is 7.8. So it keeps its phase, but only while its symmetry is held. Without its symmetry, the lowest film that was found lies 2.10 eV a cell (210 meV per cation) lower in r²SCAN+rVV10, at the same lattice. Of the 32 bonds that that one's middle has as cut, it has broken 0, and it has made 0 new. As vectors they lie 0.32 Å from the crystal's. The coordination there is 6.0. So it has left its phase, as it was cut. Of the compound's crystals that we calculated, each turned and strained to fit, the nearest to its middle is tetragonal (P4₂/nmc), with the atoms a root-mean-square 0.05 Å off, and the next is cubic P-43m (the rhombohedral R3m phase before any strain), at 0.19 Å.", "energies": {"about": "The film's energy over that of its crystal, for the area of its two faces, so it's their mean.", "surface_energy_J_per_m2": {"r²SCAN+rVV10": 2.194, "r²SCAN": 1.897, "PBEsol": 1.837, "LDA": 2.17, "one-shot HSE06": 1.77, "HSE06": 1.765, "spread_as_percent_of_the_main_value": 20}, "the_compound's_usual_phase": "monoclinic (P2₁/c)", "the_film's_energy_over_that_phase's_crystal_meV_per_cation": {"r²SCAN+rVV10": 898.8, "r²SCAN": 834.7, "PBEsol": 785.8, "LDA": 853.9, "one-shot HSE06": 799.4, "HSE06": 796.8}, "its_own_crystal's_part_of_that_meV_per_cation": {"r²SCAN+rVV10": 203.1, "r²SCAN": 233.2, "PBEsol": 203.4, "LDA": 166.0, "one-shot HSE06": 238.1, "HSE06": 237.2}}, "r²SCAN+rVV10_stress": {"about": "The film's stress beyond its crystal's, as the mean of its two faces. It's positive where a face would shrink, and x is along the cell's first axis.", "surface_stress_N_per_m": {"xx": 3.79, "yy": 3.79, "xy": 6.55}}, "levels_eV": {"the_top's_vacuum_over_the_bottom's": {"r²SCAN+rVV10": 0.0, "r²SCAN": 0.0, "PBEsol": 0.0, "LDA": 0.0, "HSE06": 0.0}, "about_the_edges": "Against the vacuum beside each face. The film's own edges are its last filled and first empty levels, wherever in the film they lie. The crystal's edges are those of the bulk, placed by the mean potential at the middle layers' cations, so they leave out surface states and confinement.", "the_film's_own_edges": {"r²SCAN+rVV10": {"top": {"ionisation_energy": 7.57, "electron_affinity": 3.76}, "bottom": {"ionisation_energy": 7.57, "electron_affinity": 3.76}, "gap": 3.81}, "one-shot HSE06": {"top": {"ionisation_energy": 8.32, "electron_affinity": 3.27}, "bottom": {"ionisation_energy": 8.32, "electron_affinity": 3.27}, "gap": 5.05}, "HSE06": {"top": {"ionisation_energy": 8.33, "electron_affinity": 3.35}, "bottom": {"ionisation_energy": 8.33, "electron_affinity": 3.35}, "gap": 4.98}}, "the_crystal's_edges": {"r²SCAN+rVV10": {"top": {"ionisation_energy": 8.06, "electron_affinity": 3.79}, "bottom": {"ionisation_energy": 8.06, "electron_affinity": 3.79}, "gap": 4.27}, "one-shot HSE06": {"top": {"ionisation_energy": 8.76, "electron_affinity": 3.33}, "bottom": {"ionisation_energy": 8.76, "electron_affinity": 3.33}, "gap": 5.43}, "HSE06": {"top": {"ionisation_energy": 8.81, "electron_affinity": 3.48}, "bottom": {"ionisation_energy": 8.81, "electron_affinity": 3.48}, "gap": 5.33}}}, "r²SCAN+rVV10_structure": {"about": "Coordinations are Hoppe's effective ones, with their weighted bond lengths. An anion's charge is Bader's, with its hydrogens'. A face's anions are those down to 1.2 Å under its outer layer of cations.", "space_group_within_0.05_A": "Pmmm", "its_cut_leaves_two_like_faces": true, "the_crystal": {"coordination": 8.0, "bond_A": 2.182, "bader_charge_e": 2.7, "anions": ["8 O on 4 cations at 2.18 Å, -1.35 e"]}, "layers_of_cations_from_the_top": {"coordination": [5.1, 7.2, 7.8, 7.2, 5.1], "bond_A": [2.074, 2.164, 2.187, 2.164, 2.074], "bader_charge_e": [2.59, 2.68, 2.69, 2.68, 2.59]}, "spacings_between_them_A": [2.593, 2.541, 2.541, 2.593], "their_changes_from_the_crystal's_percent": [2.9, 0.8, 0.8, 2.9], "each_face's_anions_and_any_foreign_ones_inside": {"top": ["2 O on 2 cations at 2.03 Å, -1.26 e", "2 O on 4 cations at 2.22 Å, -1.33 e"], "bottom": ["2 O on 2 cations at 2.03 Å, -1.26 e", "2 O on 4 cations at 2.22 Å, -1.33 e"]}, "cell_A": [[5.04, 0.0, 0.0], [0.0, 5.04, 0.0], [0.0, 0.0, 26.2]], "fractional_positions": {"O": "0.2500 0.2500 0.7330; 0.7500 0.7500 0.7330; 0.7500 0.2500 0.6581; 0.2500 0.7500 0.6581; 0.7500 0.7500 0.6370; 0.2500 0.2500 0.6370; 0.2500 0.7500 0.5525; 0.7500 0.2500 0.5525; 0.2500 0.2500 0.5452; 0.7500 0.7500 0.5452; 0.7500 0.7500 0.4548; 0.2500 0.2500 0.4548; 0.7500 0.2500 0.4475; 0.2500 0.7500 0.4475; 0.2500 0.2500 0.3630; 0.7500 0.7500 0.3630; 0.2500 0.7500 0.3419; 0.7500 0.2500 0.3419; 0.7500 0.7500 0.2670; 0.2500 0.2500 0.2670", "Hf": "0.0000 0.0000 0.6959; 0.5000 0.5000 0.6959; 0.0000 0.5000 0.5970; 0.5000 0.0000 0.5970; 0.0000 0.0000 0.5000; 0.5000 0.5000 0.5000; 0.0000 0.5000 0.4030; 0.5000 0.0000 0.4030; 0.0000 0.0000 0.3041; 0.5000 0.5000 0.3041"}}, "run_times": ["a crystal's r²SCAN+rVV10 relaxation in VASP, with steps from PET-MAD, 6 runs (12 atoms): 264 to 519 s each on 8 vCPUs (AMD EPYC).", "a search of the faces with the learned potential PET-MAD, 2 runs (30 atoms): 221 to 223 s each on 16 vCPUs (AMD EPYC, Intel Xeon).", "a film's r²SCAN+rVV10 relaxation in VASP, with steps from PET-MAD, 5 runs (30 atoms): 266 to 2,197 s each on 16 vCPUs (AMD EPYC, Intel Xeon).", "relaxations with the learned potential PET-MAD (30 atoms): 71 s on 8 vCPUs (AMD EPYC).", "a film's single points in VASP, in r²SCAN+rVV10, r²SCAN, PBEsol and the LDA, with Bader's charges by critic2 (30 atoms): 1,505 s on 16 vCPUs (AMD EPYC).", "a film's one-shot HSE06 single point in VASP, after one in r²SCAN+rVV10 (30 atoms): 212 s on 16 vCPUs (AMD EPYC).", "a film's HSE06 single point in VASP, after one in r²SCAN+rVV10 (30 atoms): 1,363 s on 16 vCPUs (AMD EPYC).", "a crystal's single points in VASP, in r²SCAN+rVV10, r²SCAN, PBEsol and the LDA, with Bader's charges by critic2, 2 runs (12 atoms): 157 to 262 s each on 8 vCPUs (AMD EPYC).", "a crystal's one-shot HSE06 single point in VASP, after one in r²SCAN+rVV10, 3 runs (12 atoms): 78 to 137 s each on 8 vCPUs (AMD EPYC, Intel Xeon).", "a crystal's HSE06 single point in VASP, after one in r²SCAN+rVV10 (12 atoms): 852 s on 16 vCPUs (AMD EPYC).", "a crystal's HSE06 single point in VASP, after one in r²SCAN+rVV10, 2 runs (12 atoms): 523 to 583 s each on 32 vCPUs (AMD EPYC, Intel Xeon).", "a crystal's r²SCAN+rVV10 relaxation in VASP, with steps from PET-MAD, 3 runs (12 to 24 atoms): 415 to 482 s each on 16 vCPUs (AMD EPYC).", "a crystal's single points in VASP, in r²SCAN+rVV10, r²SCAN, PBEsol and the LDA, with Bader's charges by critic2 (12 atoms): 176 s on 16 vCPUs (AMD EPYC)."]}